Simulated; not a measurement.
{"formula": "RbUO3", "space_group": "Pm-3m", "property": "phonon spectrum", "method": {"name": "harmonic phonons by finite displacements in r²SCAN+U", "program": "The DFT code for the forces and phonopy 4.13 for the interpolation, with our own scripts for the force constants and sums", "known_error": "In our tests of r²SCAN on magnetic insulators, mostly with a U, the highest optical frequency at Γ, without any longitudinal shift, was typically 1% from the measured one and at worst 35% (17 crystals), and the entropy, which lacks the spins' part, up to 22% too low (4)."}, "notes": ["The force constants are from frozen waves at 6 distinct wavevectors, on a superlattice that is at least 15 Å across.", "The LO–TO splitting is from Born charges and ε∞ found by perturbation theory with PBEsol+U, on the crystal as relaxed in PBEsol+U, with a U of 4 eV on uranium, so the longitudinal modes and the highest frequency are less sure than the rest.", "The optical frequencies at Γ are without the shift of the longitudinal modes.", "The sums over the modes are given whether or not the crystal survives to each temperature, and leave out anharmonicity, thermal expansion and the spins' part.", "An instability between the calculated wavevectors could be missed, as could a weak one to a uniform strain.", "The Debye temperature is that of a Debye spectrum with the same mean frequency, and can lie far from the usual one, which rests on the sound waves.", "The dispersion's lines are in the reciprocal axes of the conventional cell, and run from Γ up to the wave that doubles the primitive cell. A point with * is interpolated, which is least sure for the lowest branches, and can make a real mode imaginary. At ζ = 0 the longitudinal modes have their shift for that direction.", "The vibrations are calculated without spin–orbit coupling, which can shift them with such heavy atoms.", "The remaining notes are on the crystal's structure and ground state.", "The ground state's moments on uranium are the spins alone, without the orbital moments that spin–orbit coupling brings. The real moments on uranium, and their order, may be quite different, or they may vanish.", "In our tests on UO₂, CeO₂ and CeF₃, the gap in r²SCAN+U was about 1 to 3 eV too narrow (against the measured gaps in Chen and Kaltsoyannis, J. Phys. Chem. C 126, 11426, 2022; Lukens et al., Chemical Science, 2023; and Itoh et al., Journal of Luminescence, 2009).", "With spin–orbit coupling a gap in r²SCAN+U is usually too narrow, so it needn't be nearer the real one than the gap without.", "r²SCAN+U can choose the wrong magnetic order, or give one to a crystal that really has none."], "structure": {"cell": {"a": 4.336}, "sites": [["Rb", "1a", 0, 0, 0], ["U", "1b", 0.5, 0.5, 0.5], ["O", "3c", 0, 0.5, 0.5]], "relaxed_in": "r²SCAN+U (U = 1 eV on uranium)", "starting_structure": "a measured one from the Crystallography Open Database"}, "values": {"has_imaginary_modes": false, "highest_frequency_cm-1": 790, "optical_frequencies_at_gamma_cm-1": [113, 113, 113, 242, 242, 242, 246, 246, 246, 400, 400, 400], "highest_longitudinal_frequency_at_gamma_cm-1": 676, "frequencies_at_zone_boundary_cm-1": {"X": [78, 78, 98, 98, 112, 164, 244, 244, 248, 248, 257, 335, 400, 400, 691], "M": [97, 98, 98, 98, 131, 186, 186, 215, 248, 248, 281, 281, 353, 399, 755], "R": [108, 108, 108, 125, 125, 125, 192, 192, 208, 208, 208, 329, 329, 329, 790]}, "dispersion_cm-1": {"(ζ, 0, 0)": {"ζ = 0": [0, 0, 0, 113, 113, 114, 242, 242, 242, 246, 246, 281, 400, 400, 676], "ζ = 1/8*": [27, 27, 56, 112, 112, 119, 242, 242, 244, 247, 247, 289, 399, 399, 679], "ζ = 1/4*": [51, 51, 94, 108, 108, 135, 243, 243, 247, 247, 250, 308, 399, 399, 684], "ζ = 3/8*": [69, 69, 102, 102, 108, 156, 244, 244, 248, 248, 255, 327, 400, 400, 689], "ζ = 1/2": [78, 78, 98, 98, 112, 164, 244, 244, 248, 248, 257, 335, 400, 400, 691]}, "(ζ, ζ, 0)": {"ζ = 0": [0, 0, 0, 113, 113, 114, 242, 242, 242, 246, 246, 281, 400, 400, 676], "ζ = 1/8*": [37, 48, 74, 111, 114, 120, 233, 243, 247, 248, 251, 298, 382, 399, 690], "ζ = 1/4": [68, 78, 104, 105, 139, 141, 205, 245, 247, 257, 268, 327, 333, 400, 719], "ζ = 3/8*": [89, 92, 100, 100, 147, 174, 184, 247, 247, 248, 278, 282, 347, 400, 745], "ζ = 1/2": [97, 98, 98, 98, 131, 186, 186, 215, 248, 248, 281, 281, 353, 399, 755]}, "(ζ, ζ, ζ)": {"ζ = 0": [0, 0, 0, 113, 113, 114, 242, 242, 242, 246, 246, 281, 400, 400, 676], "ζ = 1/8*": [55, 55, 86, 109, 119, 119, 229, 236, 236, 260, 260, 304, 382, 382, 701], "ζ = 1/4*": [90, 90, 99, 138, 138, 155, 195, 215, 215, 292, 292, 328, 328, 330, 747], "ζ = 3/8*": [102, 104, 104, 140, 140, 150, 195, 204, 204, 242, 242, 320, 320, 332, 779], "ζ = 1/2": [108, 108, 108, 125, 125, 125, 192, 192, 208, 208, 208, 329, 329, 329, 790]}}, "density_of_states": {"bin_width_cm-1": 40, "percent_of_modes": [0, 4, 22, 11, 7, 12, 13, 9, 9, 6, 0, 0, 0, 0, 0, 0, 0, 2, 3, 1]}, "mean_frequency_cm-1": 243, "mean_frequency_by_element_cm-1": {"Rb": 103, "U": 158, "O": 318}, "debye_temperature_of_the_mean_frequency_K": 466, "widest_gap_cm-1": 276, "branch_groups": [{"branches": 14, "range_cm-1": [0, 400], "kinetic_energy_percent": {"O": 57, "Rb": 21, "U": 21}}, {"branches": 1, "range_cm-1": [676, 790], "kinetic_energy_percent": {"O": 98}}], "zero_point_energy_meV_per_atom": 45.2, "vibrational_free_energy_meV_per_atom": {"50 K": 45, "100 K": 42, "200 K": 28, "298 K": 4, "600 K": -110, "1000 K": -318}, "vibrational_entropy_J_per_K_mol_atoms": {"50 K": 2.2, "100 K": 8.1, "200 K": 19.2, "298 K": 27.4, "600 K": 43.6, "1000 K": 56.0}, "isochoric_heat_capacity_J_per_K_mol_atoms": {"50 K": 5.1, "100 K": 12.3, "200 K": 19.2, "298 K": 21.8, "600 K": 24.0, "1000 K": 24.6}, "isochoric_specific_heat_at_298_K_J_per_g_K": 0.293, "mean_on_site_force_constant_N_per_m": {"Rb": 56, "U": 439, "O": 120}, "rms_displacement_along_one_axis_at_298_K_Å": {"Rb": 0.095, "U": 0.051, "O": 0.096}, "rms_displacement_along_one_axis_at_0_K_Å": {"Rb": 0.045, "U": 0.024, "O": 0.064}}, "ground_state": {"method": "r²SCAN+U", "program": "dft", "energy_above_hull_meV_per_atom": 0, "magnetic_order": "antiferromagnetic"}, "notes_on_the_results": {"notes": ["The zone's boundary is listed only where a wave doubles the cell. The softest mode there has 90% of its kinetic energy on U and 10% on O, and moves the atoms mostly across the wavevector.", "The forces are those of its calculated antiferromagnetic order at 0 K."]}, "run_times": {"this_property": ["r²SCAN+U single point (10 atoms, 128 k-points, spin-polarised): 25 s on 4 vCPUs (AMD EPYC).", "r²SCAN+U single point, 15 runs (spin-polarised): from 37 s (10 atoms, 128 k-points) to 2.4 min (40 atoms, 32 k-points) on 16 vCPUs (AMD EPYC), summing to 21 min.", "PBEsol+U single point, 5 runs (10 atoms, spin-polarised): from 5 s (3×3×3 k-mesh, light settings) to 16 s (6×6×6 k-mesh) on 4 vCPUs (AMD EPYC), summing to 41 s.", "PBEsol+U search for the lowest filling of the orbitals, 2 runs (10 atoms, 16 k-points, spin-polarised, light settings): 5 s each on 4 vCPUs (AMD EPYC).", "PBEsol+U relaxation (10 atoms, 4×4×4 k-mesh, spin-polarised, 4 steps): 21 s on 4 vCPUs (AMD EPYC).", "PBEsol+U single point with band energies, 2 runs (10 atoms, 6×6×6 k-mesh, spin-polarised): 12 s (bands at 2 k-points) and 17 s (bands at 32 k-points) on 4 vCPUs (AMD EPYC).", "PBEsol+U DFPT permittivity and Born charges with their ground state (10 atoms, 4×4×4 k-mesh, 4×4×4 k-mesh for the field's response in a reduced basis, 8×8×8 k-mesh for the sum of the electric susceptibility, spin-polarised): 1.8 min on 4 vCPUs (AMD EPYC).", "phonopy, phonon spectrum and thermal properties from given force constants (5 atoms): 2 s on 4 vCPUs (AMD EPYC).", "phonopy, phonon density of states from given force constants (5 atoms): 2 s on 4 vCPUs (AMD EPYC).", "phonopy, phonon dispersion from given force constants (5 atoms): 2 s on 4 vCPUs (AMD EPYC).", "Together these used 5.8 vCPU-hours."]}}